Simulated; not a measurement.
{"formula": "In4Se3", "space_group": "Pnnm", "property": "electric field gradients and quadrupole couplings", "method": {"name": "r²SCAN+rVV10", "program": "dft", "known_error": "In our tests on 74 crystals, 83 quadrupole couplings of various elements lay typically 10% from the measured ones, and within 25% four times in five, though small ones can be far off."}, "notes": ["The gradients are for atoms at rest. Vzz is the tensor's principal value of largest size. A coupling is the size of eQVzz/h, for the isotope's tabulated quadrupole moment Q (Stone, IAEA, INDC(NDS)-0833, 2021). A site's number counts its element's sites in the structure's order.", "Spin–orbit coupling is left out, which can move the gradients at and beside In. In our tests it moved some heavy elements' by next to nothing, and Bi's in Bi₂Se₃ by over half."], "caution": "The crystal's structure or ground state is in some doubt; see the notes after the results.", "values": {"sites": {"In1": {"Vzz_1e21_V_per_m2": -25.6, "asymmetry": 0.13, "Vzz_axis": "towards a neighbouring In", "isotope": "115In", "quadrupole_coupling_size_MHz": 478, "highest_NQR_line_MHz": 79.5}, "In2": {"Vzz_1e21_V_per_m2": -9.49, "asymmetry": 0.34, "Vzz_axis": "at 14° to its shortest bond (to Se)", "isotope": "115In", "quadrupole_coupling_size_MHz": 177, "highest_NQR_line_MHz": 29.2}, "In3": {"Vzz_1e21_V_per_m2": -13.0, "asymmetry": 0.46, "Vzz_axis": "towards a neighbouring In", "isotope": "115In", "quadrupole_coupling_size_MHz": 243, "highest_NQR_line_MHz": 39.8}, "In4": {"Vzz_1e21_V_per_m2": -13.5, "asymmetry": 0.19, "Vzz_axis": "towards a neighbouring In", "isotope": "115In", "quadrupole_coupling_size_MHz": 253, "highest_NQR_line_MHz": 42.0}, "Se1": {"Vzz_1e21_V_per_m2": -12.2, "asymmetry": 0.71}, "Se2": {"Vzz_1e21_V_per_m2": -7.62, "asymmetry": 0.11}, "Se3": {"Vzz_1e21_V_per_m2": 8.33, "asymmetry": 0.51}}}, "structure": {"cell": {"a": 12.369, "b": 15.305, "c": 4.098}, "sites": [["In", "4g", 0.0251, 0.1865, 0], ["In", "4g", 0.1048, 0.4253, 0], ["In", "4g", 0.1434, 0.0327, 0], ["In", "4g", 0.1607, 0.7099, 0], ["Se", "4g", 0.3432, 0.4241, 0], ["Se", "4g", 0.3484, 0.0957, 0], ["Se", "4g", 0.361, 0.7704, 0]], "relaxed_in": "r²SCAN+rVV10", "starting_structure": "a calculated one from the Materials Project"}, "ground_state": {"method": "r²SCAN+rVV10", "program": "dft", "energy_above_hull_meV_per_atom": 9, "magnetic_order": "none"}, "notes_on_the_results": {"notes": ["By Löwdin's projections, In1's p orbital along the axis of Vzz holds 0.82 electrons, and the two across it 0.45 each on average; In3's p orbital along the axis of Vzz holds 0.67 electrons, and the two across it 0.48 each on average; In4's p orbital along the axis of Vzz holds 0.67 electrons, and the two across it 0.47 each on average. These counts move charge from anions to cations, so they compare only between sites with like neighbours, and to about 0.03 electron. They can explain a change of tens of percent in a gradient, but no smaller one.", "The remaining notes are on the crystal's structure and ground state.", "In r²SCAN+rVV10, a gap as narrow as this crystal's is often half the real one, or less."]}, "run_times": {"this_property": ["r²SCAN+rVV10 single point with electric field gradients (28 atoms, 60 k-points): 35 s on 16 vCPUs (AMD EPYC).", "r²SCAN+rVV10 single point (28 atoms, 60 k-points): 25 s on 16 vCPUs (AMD EPYC).", "Together these used 16 vCPU-minutes."]}}